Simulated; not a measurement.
{"formula": "V8Ga2Al", "space_group": "C2/m", "property": "magnetic ground state among collinear orders", "method": {"name": "r²SCAN", "program": "dft", "known_error": "On metals of V to Ni other than oxides and halides in our tests, it told rightly whether a magnet has a net moment or is an antiferromagnet in 82 of 96, made strong magnets' net moments 14% too large on average, and gave moments to 13 of 22 that have no magnetic order. Its competing phases and elements may have used any of our builds. Put on one zero, their energies agreed within 0.13 meV per atom in nine of ten, but about one magnetic run in fifty ended in another state."}, "notes": ["The moments are spins alone, and a site's is that within a sphere whose radius is about 0.4 of its atom's shortest bond.", "A label such as V1 counts that element's sites, in the structure's order.", "Plain r²SCAN's moments in the antiferromagnetic metals that we tested were about right where the measured ones are large, but 1 to 2 μB too high where those are about 2 μB or less. Plain r²SCAN also gives moments, small or large, to many metals that have no magnetic order."], "caution": "Some of these results are doubtful; see the notes after them.", "structure": {"cell": {"a": 12.581, "b": 4.266, "c": 6.546, "beta": 119.4}, "sites": [["V", "4i", 0.0927, 0, 0.4525], ["V", "4i", 0.1792, 0, 0.8916], ["V", "4i", 0.3581, 0, 0.8139], ["V", "4i", 0.4641, 0, 0.2659], ["Ga", "4i", 0.2832, 0, 0.35], ["Al", "2a", 0, 0, 0]], "relaxed_in": "r²SCAN", "starting_structure": "a calculated one from the Alexandria database"}, "values": {"magnetic_order": "antiferromagnetic", "kind_of_order_is_decided_in_this_method": true, "net_moment_μB_per_formula_unit": 0.0, "site_moments_μB": {"V1": [1.26, -1.26], "V2": [0.64, -0.64], "V3": [1.37, -1.37], "V4": [0.34, -0.34]}, "list_of_orders": [{"order": "spins opposed in all of the V1–V2 pairs at 2.47 Å, all of the V2–V3 pairs at 2.48 Å, all of the V3–V4 pairs at 2.50 Å and none of the V1–V1 pairs at 2.62 Å (0.2 to 1.2 μB on V)", "energy_meV_per_magnetic_atom": -19.9}, {"order": "the ground state's order (spins opposed in none of the V1–V2 pairs at 2.47 Å, all of the V2–V3 pairs at 2.48 Å, none of the V3–V4 pairs at 2.50 Å and all of the V1–V1 pairs at 2.62 Å)", "energy_meV_per_magnetic_atom": -17.7}, {"order": "spins opposed in all of the V1–V2 pairs at 2.47 Å, none of the V2–V3 pairs at 2.48 Å, none of the V3–V4 pairs at 2.50 Å and none of the V1–V1 pairs at 2.62 Å (0.3 to 1.0 μB on V)", "energy_meV_per_magnetic_atom": -12.7}, {"order": "parallel spins (0.2 to 0.6 μB on only half of the V)", "energy_meV_per_magnetic_atom": 0}]}, "ground_state": {"method": "r²SCAN", "program": "dft", "energy_above_hull_meV_per_atom": 63}, "notes_on_the_results": {"notes": ["By their coarse meshes of k-points, the list's energies can be several meV off.", "Spins are parallel out to 2.52 Å, and opposed in all of the V2–V3 pairs at 2.54 Å and in all of the V1–V1 pairs at 2.69 Å. That leaves out the V atoms with smaller moments.", "This is the lowest state found from 51 collinear starts. The list's distances and energies, per magnetic atom, are from rougher runs with fewer k-points, on the structure relaxed from parallel spins. With the two compared states relaxed and with the full k-points, this state lies 27 meV per magnetic atom below parallel spins. The order that is lowest in the list has no final run to set against this one, so the pattern of the opposed spins is in doubt. The list leaves out further states, from −6.4 up. The atoms that count as magnetic here are 3/4 of the V."]}}